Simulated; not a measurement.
{"formula": "Sr2CuAu4Ga3", "space_group": "P-4m2", "property": "electric field gradients and quadrupole couplings", "method": {"name": "r²SCAN", "program": "dft", "known_error": "These runs use's own PAW data, which differ from the ground state's."}, "notes": ["The gradients are for atoms at rest. Vzz is the tensor's principal value of largest size. A coupling is the size of eQVzz/h, for the isotope's tabulated quadrupole moment Q (Stone, IAEA, INDC(NDS)-0833, 2021). A site's number counts its element's sites in the structure's order.", "Spin–orbit coupling is left out, which can move the gradients at and beside Au. In our tests it moved some heavy elements' by next to nothing, and Bi's in Bi₂Se₃ by over half."], "caution": "Some of these results are doubtful; see the notes after them.", "values": {"sites": {"Sr": {"Vzz_1e21_V_per_m2": -0.81, "asymmetry": 0.46, "isotope": "87Sr", "quadrupole_coupling_size_MHz": 6.01, "highest_NQR_line_MHz": 0.985}, "Cu": {"Vzz_1e21_V_per_m2": 2.2, "asymmetry": 0.0, "isotope": "63Cu", "quadrupole_coupling_size_MHz": 11.7, "highest_NQR_line_MHz": 5.84}, "Au1": {"Vzz_1e21_V_per_m2": 7.32, "asymmetry": 0.0, "Vzz_axis": "along c", "isotope": "197Au", "quadrupole_coupling_size_MHz": 96.9, "highest_NQR_line_MHz": 48.4}, "Au2": {"Vzz_1e21_V_per_m2": 4.88, "asymmetry": 0.0, "Vzz_axis": "along c", "isotope": "197Au", "quadrupole_coupling_size_MHz": 64.5, "highest_NQR_line_MHz": 32.3}, "Au3": {"Vzz_1e21_V_per_m2": 10.6, "asymmetry": 0.16, "Vzz_axis": "at right angles to c", "isotope": "197Au", "quadrupole_coupling_size_MHz": 141, "highest_NQR_line_MHz": 70.6}, "Ga1": {"Vzz_1e21_V_per_m2": -1.97, "asymmetry": 0.0, "isotope": "69Ga", "quadrupole_coupling_size_MHz": 8.16, "highest_NQR_line_MHz": 4.08}, "Ga2": {"Vzz_1e21_V_per_m2": -0.75, "asymmetry": 0.21, "isotope": "69Ga", "quadrupole_coupling_size_MHz": 3.09, "highest_NQR_line_MHz": 1.56}}}, "structure": {"cell": {"a": 4.513, "c": 10.347}, "sites": [["Sr", "2g", 0, 0.5, 0.2448], ["Cu", "1a", 0, 0, 0], ["Au", "1c", 0.5, 0.5, 0.5], ["Au", "1d", 0, 0, 0.5], ["Au", "2g", 0, 0.5, 0.8744], ["Ga", "1b", 0.5, 0.5, 0], ["Ga", "2g", 0, 0.5, 0.6269]], "relaxed_in": "r²SCAN", "starting_structure": "a calculated one from the Alexandria database"}, "ground_state": {"method": "r²SCAN", "program": "dft", "energy_above_hull_meV_per_atom": 30, "magnetic_order": "none"}, "notes_on_the_results": {"notes": ["By Löwdin's projections in the DFT code, Au1's d orbitals hold 9.61 electrons, and dxy + dx²−y² − (dxz + dyz)/2 − dz² is 0.00, with z along the axis of Vzz; Au2's d orbitals hold 9.61 electrons, and dxy + dx²−y² − (dxz + dyz)/2 − dz² is 0.00, with z along the axis of Vzz; Au3's d orbitals hold 9.62 electrons, and dxy + dx²−y² − (dxz + dyz)/2 − dz² is −0.05, with z along the axis of Vzz. These counts move charge from anions to cations, so they compare only between sites with like neighbours, and to about 0.03 electron. A positive imbalance makes Vzz more positive, but uneven p orbitals, which aren't counted, often outweigh it.", "The gradient at Au1, Au2 and Au3 is less sure than the known error says. Those of linear gold(I) were 11 to 38% too small, and those of square-planar gold(III) up to 1.9 mm/s off, most of all where the measured one is near zero.", "At Sr, Cu, Ga1 and Ga2, a coarser mesh of k-points may change the gradient by up to a quarter, or by 0.04 × 10²¹ V/m² where it is small."]}, "run_times": {"this_property": ["r²SCAN single point with electric field gradients (10 atoms, 1,960 k-points): 1.8 min on 4 vCPUs (Intel Xeon).", "r²SCAN single point with electric field gradients on a coarser k-mesh as a check (10 atoms, 864 k-points): 4.5 min on 4 vCPUs (Intel Xeon).", "r²SCAN single point (10 atoms, 432 k-points): 53 s on 4 vCPUs (AMD EPYC).", "Together these used 29 vCPU-minutes."]}}